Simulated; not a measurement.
{"formula": "HfVS4", "space_group": "C2/m", "property": "band gap", "method": {"name": "HSE06, without phonons or spin–orbit coupling", "program": "dft", "known_error": "In our tests on 44 magnetic insulators of 3d metals, HSE06 missed the measured gap, mostly an edge of absorption, by 0.7 eV on average, and was usually too wide."}, "notes": ["The least direct gap is taken within one spin.", "HSE06 can open a false gap in a magnetic chalcogenide, pnictide or intermetallic compound of V, Cr, Fe, Co or Ni that is really a metal, or make a real gap far too wide: in one of our tests three times the measured one.", "Coordinates of k are in the reciprocal axes of the conventional cell.", "The remaining notes are on the crystal's structure and ground state.", "Without a U, r²SCAN+rVV10 can turn an insulating sulfide or selenide with moments into a metal, as r²SCAN did GaV₄S₈ in our tests, though most such metals had no gap in HSE06 either.", "r²SCAN+rVV10 can give a metal moments that are too large, or that the real one lacks, and can choose the wrong order."], "caution": "The crystal's structure or ground state is in some doubt; see the notes after the results.", "values": {"band_gap_eV": 0.36, "gap_type": "indirect", "valence_top_at": "Γ", "conduction_bottom_at": "zone-boundary point k = (0.5, 0.5, −0.5)", "least_direct_gap_eV": 0.55, "least_direct_gap_at": "Γ"}, "structure": {"cell": {"a": 13.039, "b": 3.469, "c": 5.994, "beta": 117.12}, "sites": [["Hf", "2a", 0, 0, 0], ["V", "2d", 0, 0.5, 0.5], ["S", "4i", 0.1206, 0, 0.7704], ["S", "4i", 0.3744, 0, 0.6965]], "relaxed_in": "r²SCAN+rVV10", "starting_structure": "a guess, made by putting other elements into a known structure and scaling its cell"}, "ground_state": {"method": "r²SCAN+rVV10", "program": "dft", "energy_above_hull_meV_per_atom": 86, "band_gap_eV": 0.0, "band_gap_with_spin_orbit_eV": 0.0, "magnetic_order": "ferromagnetic", "kind_of_order_is_decided_in_this_method": false}, "notes_on_the_results": {"notes": ["Both edges belong to the majority spin.", "The remaining notes are on the crystal's structure and ground state.", "The magnetic order is undecided, since the lowest states are too close to rank with confidence."]}, "run_times": {"this_property": ["HSE06 single point with band energies, 3 runs (6 atoms, 135 k-points, spin-polarised): from 55 s to 65 s (both of those: bands at 14 k-points) on 16 vCPUs (AMD EPYC), summing to 2.9 min.", "PBEsol+U single point, 4 runs (6 atoms, 36 k-points, spin-polarised): 5 to 6 s each on 4 vCPUs (AMD EPYC), summing to 22 s.", "PBEsol+U search for the lowest filling of the orbitals (6 atoms, 36 k-points, spin-polarised, light settings): 26 s on 4 vCPUs (AMD EPYC).", "Together these used 50 vCPU-minutes."]}}